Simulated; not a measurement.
{"formula": "ZrO2", "space_group": "Pca2_1", "property": "point defect", "of": {"defect": "interstitial Li"}, "method": {"name": "r²SCAN supercell at one k-point, searched from several starting structures in PBEsol, corrected for its size, and set against HSE06's band edges, with the energies of the states that are stable or nearly so from a larger supercell of 192 atoms", "program": "VASP 6.6.1, with our DFT code for the band edges and the permittivity, and pydefect 0.10.1 for the correction", "known_error": "This sort of defect wasn't checked systematically, but donors' levels deeper than 0.1 eV were 0.4 eV from measured ones on average, and anion vacancies' 0.6 eV; formation energies were 0.5 eV off for Schottky and Frenkel pairs, nearly all in halides, and a like calculation of neutral oxygen vacancies was 0.8 eV off; those tests had no larger supercell."}, "notes": ["Charges from +1 to −1 were calculated, in a supercell of 96 atoms whose images lie 10.6 Å apart. There, at one mean-value k-point, away from Γ, VASP relaxed 15 defect structures with PBEsol, and then, with r²SCAN, the best at each charge that the defect held. A relaxation stops, often at its first step in the second functional, once it is predicted to gain under 4 meV more in the first or 8 meV in the second, and that gain is counted. One that runs out of steps may have up to 50 meV left. The size correction (after Kumagai and Oba) uses a static permittivity of 22 to 28 by axis.", "Only its likeliest places were calculated, so a lower one may have been missed. Only the nearest neighbours are listed, so longer bonds may be left out. HSE06 often makes so wide a gap too narrow, by a few tenths of an eV or, in the widest, by over 2 eV, so levels may lie further from one edge or both than is given, and one just inside the true gap may be missed. The edges' error also passes into the formation energies of charged states, and of those with a shallow or localised carrier.", "The remaining notes are on the crystal's structure and ground state.", "The gap in r²SCAN is typically 20 to 30% too narrow, by our tests."], "caution": "Some of these results are doubtful; see the notes after them.", "structure": {"cell": {"a": 5.287, "b": 5.073, "c": 5.098}, "sites": [["Zr", "4a", 0.0306, 0.2336, 0], ["O", "4a", 0.1342, 0.4323, 0.3582], ["O", "4a", 0.2294, 0.9637, 0.7512]], "relaxed_in": "r²SCAN", "starting_structure": "a calculated one from the Materials Project"}, "values": {"host_band_gap_eV": 5.5, "stable_charges": [1, 0], "further_charges_may_be_stable": true, "transition_levels": [{"charges": "+1/0", "above_valence_band_eV": 4.79, "below_conduction_band_eV": 0.71, "kind": "electron localised at the defect"}], "formation_energy_with_fermi_level_at_valence_band_top_eV": {"+1": -2.81, "0": 1.98}, "formation_energy_with_fermi_level_in_mid_gap_eV": -0.06, "growth_for_these_energies": {"favours_the_defect": "most", "chemical_potentials_from_elements_at_0_K_eV": {"Li": -0.6}, "in_equilibrium_with": ["solid ZrO (structure by analogy)", "solid Li₂ZrO₃ from the Materials Project"]}, "unpaired_electrons": {"+1": 0, "0": 1}, "capture_of_a_carrier": {"charge_before": 0, "captures": "hole", "zero_phonon_line_eV": 4.79, "relaxation_energy_eV": 0.9, "mean_phonon_energy_meV": 64, "huang_rhys_factor": 14.1, "classical_barrier_to_nonradiative_capture_eV": 4.2, "emission_peak_if_radiative_eV": 3.89, "emission_width_at_300_K_eV": 0.61}}, "ground_state": {"method": "r²SCAN", "program": "our DFT code", "energy_above_hull_meV_per_atom": 17, "magnetic_order": "none"}, "notes_on_the_results": {"notes": ["Aligned by the mean electrostatic potential, HSE06's valence-band top lies 0.73 eV below r²SCAN's, and its conduction-band bottom 0.38 eV above r²SCAN's, whose gap is 4.39 eV with the supercell's settings. Unless it is said below, a deep level stays put while those edges move, so its depth changes by that edge's shift.", "With r²SCAN, VASP also relaxed the states that are stable or nearly so in a larger supercell, of 192 atoms whose images lie 14.4 Å apart, and corrected them likewise. That changed their energies by +0.01 eV at +1, 0.00 eV at 0 with the electron trapped and −0.02 eV at −1. The results include those changes, while the structures, the relaxation that follows a capture and any other state's energy are the first cell's. Counting from the valence-band top, the first cell alone gave (+1/0) at 4.80 eV; (0/−1) unsettled at 5.15 eV.", "At the level (+1/0) the electron is localised on a single Zr (one with 7 O neighbours). Its energy is taken from the orbital that it fills, in the distorted cell with that orbital empty, since r²SCAN would spread it out, and moves with the conduction-band bottom from r²SCAN to HSE06.", "At a charge of +1, it has 5 O at 1.77 to 2.07 Å. At a charge of −1, it has 4 O at 1.81 to 2.05 Å. At a charge of 0 the defect has the localised electron. 50% of its orbital is on one Zr, with 14% on another Zr nearby. The first Zr's 7 bonds to O, of 2.07 to 2.37 Å, change by between −0.05 and +0.18 Å.", "From its element at 0 K, whatever else that would form, it costs 0.60 eV less.", "At a charge of 0 the defect can capture a hole from the valence-band top, which frees 4.79 eV. The atoms then move, by 2.2 amu^½ Å in mass-weighted distance, and give 0.90 eV to phonons, so the emission peaks at 3.89 eV. Of that relaxation, 0.29 eV is the correction for the cell's size, mostly for the ions' polarisation beyond it. The motion and its forces are only those within the cell. By the forces that set off that motion, the phonons' mean energy is 64 meV, and so the Huang–Rhys factor is 14. That makes the band 0.56 eV wide at half its height in the cold, and 0.61 eV at 300 K. The two states' parabolas cross 4.2 eV up, which is the classical barrier to capture without light. Any error in HSE06's gap passes into these energies. Stiff modes rule the phonons' mean energy, so the Huang–Rhys factor is a lower bound. The hole is taken from its band's edge, though by this method it first traps itself in this crystal, by 0.52 eV, which would lower the zero-phonon line by as much. In our tests in GaN, this method's emission peaks were 0.15 to 0.9 eV too low.", "A charge more negative than 0 would be unusual for this defect, and isn't counted. Its last electrons may be trapped on the host's atoms beside it. By this method an electron also traps itself in the perfect crystal, by perhaps 0.28 eV, so no more than the rest of its depth binds it to the defect. Whether a charge more negative than 0 is stable isn't known, since that turns on an energy that this method can't give.", "These numbers aren't settled, and are only for information. With the Fermi level at the valence-band top, the formation energy came out at 7.11 eV at a charge of −1. Counted from the valence-band top, the runs put the level (0/−1) at 5.12 eV.", "O₂ is taken as no richer than at 1000 K and 1 bar, and all else is at 0 K. With the Fermi level less than 2.81 eV above the valence-band top its energy is below zero, so it would form until it had pushed the Fermi level back.", "The remaining notes are on the crystal's structure and ground state.", "The crystal lies 17 meV per atom above another structure of this formula, a measured one (COD 2300296) in space group P2_1/c."]}, "run_times": {"this_property": ["Our DFT code, r²SCAN single point (12 atoms, 72 k-points): 4 s on 4 vCPUs (AMD EPYC).", "Our DFT code, HSE06 single point with band energies (12 atoms, 36 k-points, bands at 8 k-points): 55 s on 16 vCPUs (Intel Xeon).", "Our DFT code, r²SCAN single point with band energies (12 atoms, 128 k-points, bands at 4 k-points): 6 s on 4 vCPUs (AMD EPYC).", "Our DFT code, r²SCAN DFPT Γ-point phonons, permittivity and Born charges with their ground state (12 atoms, 72 k-points, further k-points of its own for the field's response): 13 s on 16 vCPUs (AMD EPYC).", "pydefect, finite-size charge corrections, 25 runs: 2 to 6 s each on 4 vCPUs (AMD EPYC), summing to 69 s.", "Its runs, timed or not, include those on the perfect crystal, and any on an element, but not those behind its hull of competing phases."]}}